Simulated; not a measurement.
{"material": "P6₃/mmc Hf₂S(0001) on Fd-3m Bi₂Ir₂O₇(111)", "family": "joints between two conductors", "design": {"substrate": "Bi2Ir2O7", "film": "Hf2S", "fit": 1}, "method": "One abrupt interface between two stoichiometric slabs in vacuum, at 0 K, with the film strained to the substrate. Indices are on the axes of each space group's standard setting. Each crystal was relaxed beforehand in r²SCAN+rVV10 in VASP. The learned potential PET-MAD ranked its faces and endings, and with D3 chose the arrangement, and but for magnetic metals and some other magnets set the film's thinning and inner displacements and each slab's far face, which DFT holds as they are. r²SCAN+rVV10 in our DFT code (PAW, 480 eV, dipole correction) relaxed up to 6 Å on each side of the interface, and the same atoms of each slab alone, for up to three pairs of endings. The values are those of the pair with the highest work of separation less the cost of its two cuts, which is the potential's less what the bare slabs gain in DFT.", "check_against_measurements": {"summary": "The works were compared with published values for 30 pairs. The 6 pairs of solid elements, whose values rest on estimated surface energies, were 0.27 J/m² off (root mean square), but the 24 of a metal on a carbide, nitride or boride, mostly measured as liquid drops and then raised by 28% (the median by which the solid metals' calculated surface energies exceed their liquids' measured surface tensions), were 1.3 J/m² too high on average, and their differences hardly beat predicting none (1.15 against 1.26 J/m²). The work functions of 41 faces, nearly all of elements, were 0.31 eV off, and 0.11 eV too low on average. Works between other compounds, and the distance, are unchecked. About a fifth of the library was added after this comparison: most of its magnets, ordered alloys and semimetals, every crystal of over 24 atoms, and those with Pr, Nd or a noble gas.", "properties": {"work of separation": {"bar": "missed, with an error in a change of 1.18 J/m², against a bar of 0.45 and 1.44 for predicting no change", "least_change_taken_as_resolved": "1.45 J/m²"}, "contact potential": {"bar": "missed, with an error in a change of 0.41 eV, against a bar of 0.30 and 0.82 for predicting no change", "least_change_taken_as_resolved": "0.45 eV"}}}, "warnings": ["Nothing tests how far the two crystals would react in time, or whether this interface could be grown. Other faces, endings or oxygen contents can give very different values."], "substrate": {"formula": "Bi2Ir2O7", "space_group": "Fd-3m", "lattice_lengths_A": [10.308, 10.308, 10.308], "face": "(111)", "cells_in_the_ending": 1, "outer_planes_before_relaxing": "O₃, BiIr₃ at 0.5 Å, O₃ at 1.0 Å, O₄ at 2.5 Å", "on_the_relaxed_bare_face": "each element's outermost atom lies at a depth of 0.0 Å for O, 0.2 Å for Bi and 0.5 Å for Ir", "bare_work_function_eV": 3.88}, "film": {"formula": "Hf2S", "space_group": "P6_3/mmc", "lattice_lengths_A": [3.366, 3.366, 11.71], "face": "(0001)", "cells_in_the_ending": 1, "outer_planes_before_relaxing": "Hf, Hf at 2.3 Å", "on_the_relaxed_bare_face": "each element's outermost atom lies at a depth of 0.0 Å for Hf and 4.0 Å for S", "note": "The lattice lengths are the unstrained crystal's, and the bare levels the strained film's.", "bare_work_function_eV": 4.25}, "fit": "13 cells of Hf₂S(0001) on 3 of Bi₂Ir₂O₇(111), with [7-5-20] along [1-21], in 138.0 Å² and 210 atoms; the film is strained by +4.0% and +4.0% in the plane and −2.8% along its normal", "values": {"work_of_separation_J_per_m2": 4.7, "shortest_distance_across_A": 2.08, "contact_potential_eV": 0.37}, "standard_errors": {}, "definitions": {"work_of_separation_J_per_m2": "The energy to part the interface into two relaxed slabs, with the film still strained.", "shortest_distance_across_A": "The shortest distance between an atom of the substrate and one of the film.", "contact_potential_eV": "The film's work function less the substrate's, on the bare faces that join."}, "search": ["the learned potential PET-MAD, with D3's dispersion, relaxed 64 placings of 4 pairs of endings, and has a work of separation of 4.66 J/m² for this one", "Bi₂Ir₂O₇ ends, before relaxing and in one cell of its face, in O₃, BiIr₃ at 0.5 Å, O₃ at 1.0 Å, O₄ at 2.5 Å", "Hf₂S ends, before relaxing and in one cell of its face, in Hf, Hf at 2.3 Å"], "other_endings": [], "bonding": "shortest distance across 2.08 Å (Hf–O, the film's atom first); contacts within 1.17 times their covalent radii and 0.7 Å of both atoms' shortest: Hf–O 15.2 per nm² at 2.08–2.73 Å, Hf–Ir 13.0 per nm² at 2.51–2.76 Å, Hf–Bi 2.2 per nm² at 2.89–2.90 Å", "structure": {"cell_A": [[0.0, 12.624, 0.0], [-10.933, -6.312, 0.0], [0.0, 0.0, 35.84]], "symbols": "O O O O Bi Bi Bi Ir O O O O O O O Bi Ir Ir Ir O O O O O O O Bi Bi Bi Ir O O O O O O O Bi Ir Ir Ir O O O O O O O Bi Bi Bi Ir O O O O O O O Bi Ir Ir Ir O O O O O O O Bi Bi Bi Ir O O O O O O O Bi Ir Ir Ir O O O O O O O Bi Bi Bi Ir O O O O O O O Bi Ir Ir Ir O O O O O O O Bi Bi Bi Ir O O O O O O O Bi Ir Ir Ir O O O S Hf Hf S Hf Hf S Hf Hf S Hf Hf S Hf Hf S Hf Hf S Hf Hf S Hf Hf S Hf Hf S Hf Hf S Hf Hf S Hf Hf S Hf Hf S Hf Hf S Hf Hf S Hf Hf S Hf Hf S Hf Hf S Hf Hf S Hf Hf S Hf Hf S Hf Hf S Hf Hf S Hf Hf S Hf Hf S Hf Hf", "substrate_atoms": 132, "positions_from_the_learned_potential_A": [[-2.19, 1.21, 7.04], [-3.61, 3.81, 7.04], [-5.14, 1.28, 7.05], [-7.29, 4.21, 7.07], [-9.18, 5.05, 7.88], [-5.62, 5.42, 7.88], [-7.07, 2.15, 7.88], [-3.64, 2.1, 7.95], [-7.3, 0.0, 8.68], [-5.15, 2.94, 9.0], [-3.61, 0.38, 9.0], [-2.17, 3.0, 9.0], [-7.29, 2.48, 10.44], [-8.79, 5.07, 10.43], [-5.8, 5.08, 10.44], [-7.29, 0.0, 10.86], [-5.47, 3.16, 10.94], [-9.11, 3.16, 10.94], [-3.64, -0.0, 10.94], [-3.64, 3.83, 11.43], [-2.15, 1.24, 11.43], [-5.14, 1.24, 11.43], [-5.79, 3.33, 12.91], [-7.27, 5.94, 12.91], [-8.79, 3.35, 12.9], [-7.25, -0.06, 13.21], [-1.93, 0.91, 13.92], [-5.52, 1.18, 13.84], [-3.5, 4.26, 13.9], [-7.29, 4.21, 13.92], [-3.7, 2.16, 14.91], [-8.87, 5.05, 14.88], [-7.23, 2.42, 14.88], [-5.76, 5.16, 14.88], [-3.63, 4.68, 16.5], [-1.69, 0.88, 16.77], [-5.64, 0.9, 16.96], [-3.7, 2.42, 16.95], [-9.16, 5.24, 17.06], [-5.46, 5.31, 17.07], [-7.24, 2.07, 17.07], [-7.34, 5.99, 17.26], [-5.71, 3.35, 17.26], [-8.81, 3.27, 17.27], [-5.83, 7.53, 7.04], [-7.26, -2.5, 7.04], [-8.79, -5.03, 7.05], [-0.0, 4.21, 7.07], [-1.89, 5.05, 7.88], [-9.27, -0.89, 7.88], [-10.71, -4.16, 7.88], [-7.29, -4.21, 7.95], [-0.01, 0.0, 8.68], [-8.8, -3.38, 9.0], [-7.26, 6.69, 9.0], [-5.82, -3.31, 9.0], [-10.93, -3.83, 10.44], [-1.5, 5.07, 10.43], [-9.44, -1.24, 10.44], [-0.0, 0.0, 10.86], [-9.11, -3.15, 10.94], [-1.82, 3.16, 10.94], [-7.29, 6.31, 10.94], [-7.29, -2.48, 11.43], [-5.79, 7.55, 11.43], [-8.79, -5.07, 11.43], [-9.44, -2.98, 12.91], [-10.92, -0.38, 12.91], [-1.5, 3.36, 12.91], [-0.06, -0.02, 13.2], [-5.56, 7.25, 13.84], [-9.24, -5.16, 13.91], [-7.12, -2.13, 13.91], [-0.0, 4.21, 13.94], [-7.32, 8.34, 14.93], [-1.51, 5.08, 14.93], [-10.93, -3.84, 14.93], [-9.43, -1.23, 14.93], [-7.21, -1.91, 16.77], [-5.25, 7.29, 16.97], [-9.53, -5.49, 16.5], [-7.52, 8.2, 16.96], [-1.83, 5.38, 17.09], [-9.01, -1.11, 17.09], [-0.1, 2.04, 17.09], [-10.86, -0.38, 17.6], [-9.48, -3.04, 17.59], [-1.53, 3.42, 17.6], [-9.48, 1.21, 7.04], [-10.9, 3.81, 7.04], [-1.5, 7.6, 7.05], [-3.65, -2.1, 7.07], [-5.54, -1.26, 7.88], [-1.98, -0.89, 7.88], [-3.43, 8.46, 7.88], [-10.93, 2.1, 7.95], [-3.65, 6.31, 8.68], [-1.51, 9.25, 9.0], [-10.9, 0.38, 9.0], [-9.46, 3.0, 9.0], [-3.64, 8.79, 10.44], [-5.14, -1.24, 10.43], [-2.15, -1.24, 10.44], [-3.65, 6.32, 10.86], [-1.82, 9.47, 10.94], [-5.46, 9.47, 10.94], [-0.0, 6.31, 10.94], [-10.93, 3.83, 11.43], [-9.43, 1.24, 11.43], [-1.5, 7.55, 11.43], [-2.16, 9.64, 12.93], [-3.62, -0.38, 12.93], [-5.15, -2.94, 12.92], [-3.63, 6.37, 13.21], [-9.14, 0.89, 13.9], [-1.9, 7.52, 13.92], [-10.8, 4.19, 13.83], [-3.65, -2.1, 13.98], [-10.87, 2.11, 14.91], [-5.16, -1.25, 14.99], [-3.63, 8.79, 14.99], [-2.15, -1.22, 14.98], [-0.04, 10.74, 16.96], [-8.7, 0.8, 16.51], [-2.04, 7.34, 16.76], [-10.62, 2.0, 16.95], [-5.43, -1.08, 17.2], [-1.86, 11.54, 17.21], [-3.65, 8.46, 17.21], [-3.63, -0.33, 17.87], [-2.11, 9.61, 17.87], [-5.2, -2.98, 17.87], [-10.07, 1.28, 28.8], [-9.51, -0.66, 27.34], [-8.12, 0.8, 24.96], [-10.08, 1.27, 23.26], [-8.06, 0.82, 21.6], [-9.74, -0.39, 19.39], [-6.71, 2.25, 28.8], [-6.15, 0.31, 27.34], [-4.75, 1.77, 24.96], [-6.66, 2.24, 23.26], [-4.61, 1.81, 21.49], [-6.22, 0.6, 19.07], [-7.55, -1.15, 28.8], [-6.99, -3.09, 27.34], [-5.59, -1.63, 24.96], [-7.53, -1.12, 23.28], [-5.59, -1.53, 21.54], [-7.05, -2.32, 18.97], [-3.34, 3.22, 28.8], [-2.79, 1.28, 27.34], [-1.39, 2.74, 24.96], [-3.33, 3.22, 23.26], [-1.31, 2.67, 21.64], [-2.15, 0.96, 18.97], [-4.18, -0.17, 28.8], [-3.63, 10.51, 27.34], [-2.23, -0.66, 24.96], [-4.15, -0.16, 23.22], [-2.14, -0.72, 21.53], [-3.64, 10.51, 19.05], [-5.03, 9.05, 28.8], [-4.47, 7.11, 27.34], [-3.07, 8.56, 24.96], [-5.07, 9.07, 23.22], [-3.17, 8.52, 21.53], [-4.67, 6.88, 19.07], [-10.91, -2.12, 28.8], [-10.36, -4.06, 27.34], [-8.96, -2.6, 24.96], [-10.92, -2.12, 23.29], [-8.94, -2.51, 21.64], [-10.03, -4.0, 19.38], [-0.82, 0.8, 28.8], [-0.26, 11.48, 27.34], [-9.8, 6.62, 24.96], [-0.82, 0.76, 23.28], [-9.8, 6.57, 21.6], [-10.92, 5.1, 19.07], [-1.66, 10.02, 28.8], [-1.1, 8.08, 27.34], [-10.64, 3.22, 24.96], [-1.67, 9.98, 23.22], [-10.67, 3.09, 21.49], [-1.72, 7.69, 18.96], [-2.5, 6.62, 28.8], [-1.95, 4.68, 27.34], [-0.55, 6.14, 24.96], [-2.54, 6.64, 23.28], [-0.64, 6.11, 21.64], [-2.08, 4.37, 19.39], [-8.39, -4.54, 28.8], [-7.83, 6.14, 27.34], [-6.43, 7.59, 24.96], [-8.4, -4.53, 23.26], [-6.54, 7.69, 21.48], [-7.86, 5.99, 19.3], [-9.23, 4.68, 28.8], [-8.67, 2.74, 27.34], [-7.28, 4.19, 24.96], [-9.27, 4.63, 23.26], [-7.28, 4.19, 21.64], [-8.56, 2.78, 19.31], [-5.87, 5.65, 28.8], [-5.31, 3.71, 27.34], [-3.91, 5.17, 24.96], [-5.9, 5.7, 23.26], [-3.97, 5.19, 21.61], [-5.42, 3.79, 19.3]], "relaxed_positions_A": [[-2.19, 1.21, 7.04], [-3.61, 3.81, 7.04], [-5.14, 1.28, 7.05], [-7.29, 4.21, 7.07], [-9.18, 5.05, 7.88], [-5.62, 5.42, 7.88], [-7.07, 2.15, 7.88], [-3.64, 2.1, 7.95], [-7.3, 0.0, 8.68], [-5.15, 2.94, 9.0], [-3.61, 0.38, 9.0], [-2.17, 3.0, 9.0], [-7.29, 2.48, 10.44], [-8.79, 5.07, 10.43], [-5.8, 5.08, 10.44], [-7.29, 0.0, 10.86], [-5.47, 3.16, 10.94], [-9.11, 3.16, 10.94], [-3.64, -0.0, 10.94], [-3.64, 3.83, 11.43], [-2.15, 1.24, 11.43], [-5.14, 1.24, 11.43], [-5.8, 3.33, 12.91], [-7.28, 5.94, 12.91], [-8.79, 3.35, 12.9], [-7.26, -0.06, 13.19], [-1.94, 0.88, 13.91], [-5.55, 1.21, 13.83], [-3.45, 4.26, 13.9], [-7.29, 4.21, 13.91], [-3.69, 2.16, 14.88], [-8.85, 5.04, 14.86], [-7.23, 2.44, 14.86], [-5.79, 5.14, 14.87], [-3.65, 4.69, 16.49], [-1.7, 0.88, 16.77], [-5.64, 0.9, 16.93], [-3.76, 2.39, 16.93], [-9.15, 5.24, 17.09], [-5.46, 5.31, 17.09], [-7.25, 2.08, 17.09], [-7.34, 6.0, 17.29], [-5.71, 3.35, 17.28], [-8.82, 3.27, 17.28], [-5.83, 7.53, 7.04], [-7.26, -2.5, 7.04], [-8.79, -5.03, 7.05], [-0.0, 4.21, 7.07], [-1.89, 5.05, 7.88], [-9.27, -0.89, 7.88], [-10.71, -4.16, 7.88], [-7.29, -4.21, 7.95], [-0.01, 0.0, 8.68], [-8.8, -3.38, 9.0], [-7.26, 6.69, 9.0], [-5.82, -3.31, 9.0], [-10.93, -3.83, 10.44], [-1.5, 5.07, 10.43], [-9.44, -1.24, 10.44], [-0.0, 0.0, 10.86], [-9.11, -3.15, 10.94], [-1.82, 3.16, 10.94], [-7.29, 6.31, 10.94], [-7.29, -2.48, 11.43], [-5.79, 7.55, 11.43], [-8.79, -5.07, 11.43], [-9.43, -2.96, 12.91], [-10.94, -0.38, 12.91], [-1.49, 3.34, 12.91], [-0.06, 0.0, 13.19], [-5.56, 7.21, 13.83], [-9.25, -5.12, 13.9], [-7.08, -2.13, 13.91], [-0.0, 4.21, 13.93], [-7.31, 8.34, 14.88], [-1.5, 5.03, 14.93], [-10.89, -3.81, 14.94], [-9.48, -1.21, 14.94], [-7.2, -1.91, 16.77], [-5.25, 7.29, 16.93], [-9.53, -5.51, 16.49], [-7.48, 8.17, 16.93], [-1.86, 5.39, 17.13], [-8.98, -1.09, 17.13], [-0.1, 2.01, 17.13], [-10.87, -0.34, 17.71], [-9.44, -3.05, 17.71], [-1.57, 3.38, 17.7], [-9.48, 1.21, 7.04], [-10.9, 3.81, 7.04], [-1.5, 7.6, 7.05], [-3.65, -2.1, 7.07], [-5.54, -1.26, 7.88], [-1.98, -0.89, 7.88], [-3.43, 8.46, 7.88], [-10.93, 2.1, 7.95], [-3.65, 6.31, 8.68], [-1.51, 9.25, 9.0], [-10.9, 0.38, 9.0], [-9.46, 3.0, 9.0], [-3.64, 8.79, 10.44], [-5.14, -1.24, 10.43], [-2.15, -1.24, 10.44], [-3.65, 6.32, 10.86], [-1.82, 9.47, 10.94], [-5.46, 9.47, 10.94], [-0.0, 6.31, 10.94], [-10.93, 3.83, 11.43], [-9.43, 1.24, 11.43], [-1.5, 7.55, 11.43], [-2.17, 9.63, 12.93], [-3.61, -0.38, 12.93], [-5.15, -2.93, 12.93], [-3.61, 6.37, 13.19], [-9.16, 0.86, 13.9], [-1.9, 7.55, 13.91], [-10.76, 4.2, 13.83], [-3.64, -2.1, 13.99], [-10.85, 2.12, 14.88], [-5.14, -1.26, 14.98], [-3.63, 8.8, 14.99], [-2.16, -1.23, 14.99], [-0.04, 10.74, 16.92], [-8.69, 0.81, 16.49], [-2.04, 7.35, 16.77], [-10.63, 2.07, 16.93], [-5.44, -1.08, 17.25], [-1.86, 11.56, 17.25], [-3.64, 8.45, 17.25], [-3.62, -0.3, 17.92], [-2.1, 9.6, 17.92], [-5.22, -2.98, 17.92], [-10.08, 1.29, 28.85], [-9.53, -0.65, 27.39], [-8.13, 0.81, 25.01], [-10.1, 1.3, 23.31], [-8.08, 0.85, 21.66], [-9.72, -0.47, 19.44], [-6.72, 2.27, 28.85], [-6.16, 0.32, 27.39], [-4.76, 1.78, 25.01], [-6.67, 2.26, 23.31], [-4.65, 1.78, 21.51], [-6.3, 0.58, 19.08], [-7.56, -1.13, 28.85], [-7.0, -3.08, 27.39], [-5.6, -1.62, 25.01], [-7.54, -1.11, 23.34], [-5.61, -1.54, 21.62], [-7.1, -2.42, 18.96], [-3.36, 3.24, 28.85], [-2.8, 1.29, 27.39], [-1.4, 2.75, 25.01], [-3.37, 3.22, 23.32], [-1.35, 2.68, 21.71], [-2.19, 1.05, 18.96], [-4.2, -0.16, 28.85], [-3.64, 10.52, 27.39], [-2.24, -0.65, 25.01], [-4.16, -0.14, 23.28], [-2.16, -0.68, 21.62], [-3.65, 10.52, 19.08], [-5.04, 9.06, 28.85], [-4.48, 7.12, 27.39], [-3.08, 8.58, 25.01], [-5.08, 9.08, 23.28], [-3.15, 8.53, 21.62], [-4.64, 6.87, 19.08], [-10.92, -2.1, 28.85], [-10.37, -4.05, 27.39], [-8.97, -2.59, 25.01], [-10.93, -2.11, 23.35], [-8.94, -2.51, 21.71], [-10.12, -3.97, 19.44], [-0.83, 0.81, 28.85], [-0.28, 11.49, 27.39], [-9.81, 6.63, 25.01], [-0.83, 0.77, 23.34], [-9.8, 6.57, 21.66], [-10.92, 5.17, 19.08], [-1.67, 10.03, 28.85], [-1.12, 8.09, 27.39], [-10.65, 3.24, 25.01], [-1.68, 9.99, 23.28], [-10.71, 3.14, 21.51], [-1.64, 7.68, 18.96], [-2.51, 6.64, 28.85], [-1.96, 4.69, 27.39], [-0.56, 6.15, 25.01], [-2.56, 6.65, 23.34], [-0.65, 6.14, 21.71], [-2.02, 4.44, 19.44], [-8.4, -4.53, 28.85], [-7.84, 6.15, 27.39], [-6.45, 7.61, 25.01], [-8.39, -4.53, 23.32], [-6.5, 7.7, 21.51], [-7.87, 6.01, 19.32], [-9.24, 4.69, 28.85], [-8.69, 2.75, 27.39], [-7.29, 4.21, 25.01], [-9.28, 4.64, 23.31], [-7.29, 4.2, 21.7], [-8.56, 2.81, 19.32], [-5.88, 5.66, 28.85], [-5.32, 3.72, 27.39], [-3.92, 5.18, 25.01], [-5.91, 5.71, 23.31], [-3.98, 5.2, 21.66], [-5.44, 3.81, 19.32]], "largest_force_eV_per_A": 0.013}, "run_times": ["structure search with the learned potential PET-MAD and D3 (210 atoms): 746 s on 16 vCPUs (Intel Xeon).", "r²SCAN+rVV10 relaxation of a slab in our DFT code, 3 runs (78 to 210 atoms): 204 to 1,568 s each on 16 vCPUs (Intel Xeon).", "r²SCAN+rVV10 single point of a slab in our DFT code (210 atoms): 423 s on 60 vCPUs (AMD EPYC).", "r²SCAN+rVV10 single point of a slab in our DFT code, 2 runs (78 to 132 atoms): 356 to 659 s each on 16 vCPUs (Intel Xeon)."]}